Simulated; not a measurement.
{"formula": "Cs2Cu3SnF12", "space_group": "R-3m", "property": "phonon spectrum", "method": {"name": "harmonic phonons by finite displacements in r²SCAN", "program": "Our DFT code for the forces and phonopy 4.13 for the interpolation, with our own scripts for the force constants and sums", "known_error": "In our tests of r²SCAN, 11 of 136 crystals with a measured structure had an imaginary mode, and in 7 crystals whose lowest mode was at 20i to 73i cm⁻¹, VASP's lay within 9 cm⁻¹ of it."}, "notes": ["The force constants are from frozen waves at 6 distinct wavevectors, on a superlattice that is at least 14 Å across.", "Its magnetic state has less symmetry than its space group, as has any distortion that comes with it, which can split modes, and where it makes two kinds of one named point, the softer is listed.", "The LO–TO splitting is from Born charges and ε∞ found by perturbation theory in our DFT code with PBEsol+U, on the crystal as relaxed in PBEsol+U, with a U of 7 eV on Cu, so the longitudinal modes and the highest frequency are less sure than the rest.", "The optical frequencies at Γ are without the shift of the longitudinal modes.", "The zone's boundary is listed only where a wave doubles the cell.", "The forces are those of its calculated ferrimagnetic order at 0 K.", "The dispersion's lines are in the reciprocal axes of the conventional cell, and run from Γ up to the wave that doubles the primitive cell. A point with * is interpolated, which is least sure for the lowest branches, and can make a real mode imaginary. At ζ = 0 the longitudinal modes have their shift for that direction. The moments make some equivalent directions unlike. Each line is only one of those, and its indices don't say which.", "A negative frequency is an imaginary one.", "Wavevectors q are in the reciprocal axes of the conventional cell.", "The values leave out spin–orbit coupling.", "The remaining notes are on the crystal's structure and ground state.", "r²SCAN can choose the wrong magnetic order, or give one to a crystal that really has none."], "caution": "Some of these results are doubtful; see the notes after them.", "structure": {"cell": {"a": 7.103, "c": 20.447}, "sites": [["Cs", "6c", 0, 0, 0.3935], ["Cu", "9d", 0.5, 0, 0.5], ["Sn", "3a", 0, 0, 0], ["F", "18h", 0.13, 0.87, 0.1825], ["F", "18h", 0.1335, 0.8665, 0.9462]], "relaxed_in": "r²SCAN", "starting_structure": "a calculated one from the Materials Project"}, "values": {"has_imaginary_modes": true, "most_imaginary_frequency_cm-1": -27, "most_imaginary_at": "q = (0, 1/2, 1)", "highest_frequency_cm-1": 603, "optical_frequencies_at_gamma_cm-1": [35, 41, 42, 42, 42, 43, 52, 68, 68, 80, 82, 103, 104, 110, 110, 135, 141, 146, 146, 147, 168, 171, 172, 179, 202, 205, 211, 217, 234, 238, 240, 253, 256, 257, 274, 330, 358, 362, 392, 398, 456, 456, 530, 539, 540, 549, 549, 551, 552, 561, 569], "highest_longitudinal_frequency_at_gamma_cm-1": 599, "frequencies_at_zone_boundary_cm-1": {"q = (0, 1/2, 1)": [-27, 15, 34, 35, 41, 42, 47, 48, 51, 68, 73, 81, 84, 98, 104, 112, 114, 116, 120, 138, 148, 150, 157, 159, 164, 170, 173, 199, 204, 230, 233, 239, 242, 247, 252, 261, 279, 294, 321, 328, 338, 398, 439, 463, 468, 477, 512, 535, 548, 556, 560, 576, 589, 590], "q = (1/2, 0, 1/2)": [19, 30, 33, 39, 41, 42, 44, 49, 57, 59, 66, 73, 86, 91, 105, 110, 116, 122, 125, 138, 145, 154, 155, 159, 165, 174, 178, 180, 190, 232, 235, 238, 247, 256, 257, 258, 272, 294, 322, 330, 338, 398, 436, 464, 470, 474, 529, 544, 545, 547, 557, 564, 582, 603], "q = (0, 0, 3/2)": [26, 33, 33, 35, 36, 40, 48, 48, 50, 51, 55, 75, 77, 88, 97, 98, 112, 123, 124, 140, 153, 155, 156, 164, 164, 166, 202, 204, 218, 225, 230, 234, 234, 251, 252, 253, 258, 271, 329, 362, 369, 392, 398, 465, 465, 518, 518, 534, 545, 562, 567, 569, 569, 571]}, "dispersion_cm-1": {"(ζ, 0, 0)": {"ζ = 0": [0, 0, 0, 35, 41, 42, 42, 43, 52, 63, 68, 70, 80, 82, 104, 105, 110, 110, 135, 141, 146, 147, 153, 168, 171, 174, 179, 203, 208, 211, 217, 234, 238, 240, 253, 257, 265, 274, 330, 358, 362, 396, 404, 456, 456, 537, 539, 548, 549, 551, 552, 561, 568, 594], "ζ = 3/4*": [16, 30, 35, 38, 39, 43, 47, 48, 52, 54, 65, 75, 81, 84, 103, 108, 114, 123, 124, 131, 149, 151, 156, 158, 168, 172, 186, 193, 212, 228, 233, 236, 242, 249, 255, 259, 263, 273, 326, 351, 359, 396, 408, 460, 470, 512, 522, 534, 537, 558, 559, 566, 580, 591], "ζ = 3/2": [-27, 15, 34, 35, 41, 42, 47, 48, 51, 68, 73, 81, 84, 98, 104, 112, 114, 116, 120, 138, 148, 150, 157, 159, 164, 170, 173, 199, 204, 230, 233, 239, 242, 247, 252, 261, 279, 294, 321, 328, 338, 398, 439, 463, 468, 477, 512, 535, 548, 556, 560, 576, 589, 590]}, "(ζ, ζ, 0)": {"ζ = 0": [0, 0, 0, 35, 41, 42, 42, 43, 52, 63, 68, 70, 80, 82, 104, 105, 110, 110, 135, 141, 146, 147, 153, 168, 171, 175, 179, 202, 208, 211, 217, 234, 238, 240, 253, 257, 265, 274, 330, 358, 362, 398, 401, 456, 456, 539, 540, 548, 549, 551, 552, 561, 568, 592], "ζ = 1/3*": [12, 31, 35, 38, 38, 43, 44, 50, 52, 60, 73, 82, 88, 95, 100, 109, 122, 124, 126, 131, 135, 144, 156, 156, 161, 176, 180, 188, 223, 233, 234, 239, 241, 241, 244, 264, 271, 314, 318, 327, 330, 390, 459, 464, 471, 478, 500, 531, 542, 549, 560, 586, 588, 596], "ζ = 1/2": [-26, 17, 33, 35, 41, 42, 47, 48, 51, 69, 73, 81, 82, 99, 103, 112, 113, 115, 124, 139, 145, 151, 156, 162, 164, 169, 173, 202, 204, 232, 233, 239, 242, 250, 252, 261, 281, 292, 319, 326, 333, 402, 429, 464, 469, 482, 519, 537, 544, 547, 560, 577, 591, 594]}, "(0, 0, ζ)": {"ζ = 0": [0, 0, 0, 35, 42, 42, 42, 42, 52, 54, 68, 68, 80, 82, 103, 105, 110, 110, 139, 141, 147, 147, 147, 168, 171, 172, 202, 205, 211, 217, 233, 238, 240, 252, 253, 256, 257, 275, 330, 362, 370, 392, 398, 456, 456, 530, 539, 549, 549, 551, 552, 561, 565, 569], "ζ = 3/4*": [21, 21, 31, 35, 39, 40, 44, 44, 52, 61, 61, 65, 76, 79, 102, 103, 115, 116, 130, 141, 150, 151, 151, 166, 168, 169, 202, 204, 214, 220, 231, 236, 237, 253, 254, 255, 255, 273, 330, 362, 369, 392, 398, 460, 460, 526, 528, 536, 545, 562, 563, 566, 566, 569], "ζ = 3/2": [26, 33, 33, 35, 36, 40, 48, 48, 50, 51, 55, 75, 77, 88, 97, 98, 112, 123, 124, 140, 153, 155, 156, 164, 164, 166, 202, 204, 218, 225, 230, 234, 234, 251, 252, 253, 258, 271, 329, 362, 369, 392, 398, 465, 465, 518, 518, 534, 545, 562, 567, 569, 569, 571]}}, "density_of_states": {"bin_width_cm-1": 40, "percent_of_modes": [8, 13, 10, 12, 8, 8, 10, 1, 5, 2, 2, 4, 2, 7, 7, 0], "percent_imaginary": 0.5}, "mean_frequency_cm-1": null, "zero_point_energy_meV_per_atom": null, "vibrational_entropy_J_per_K_mol_atoms": null, "isochoric_heat_capacity_J_per_K_mol_atoms": null}, "ground_state": {"method": "r²SCAN", "program": "our DFT code", "energy_above_hull_meV_per_atom": 0, "magnetic_order": "ferrimagnetic", "kind_of_order_is_decided_in_this_method": false}, "notes_on_the_results": {"notes": ["There are imaginary modes at 2 of the 6 wavevectors that were calculated. The lowest calculated mode is 27i cm⁻¹ at q = (0, 1/2, 1). It has 89% of its kinetic energy on F and 10% on Cu, and moves the atoms mostly perpendicular to c. F moves furthest. So the crystal would distort at 0 K, unless zero-point motion prevents it. Heat can make such a structure stable, which harmonic phonons can't show.", "The sums over the modes don't count as values, since they need every mode to be real. With every imaginary mode, which is 0.5% of all, taken as a real one of the same size, the sums over the zone give a mean frequency of 239 cm⁻¹, a zero-point energy of 44.5 meV per atom, and at 298 K an entropy of 32.1 and a heat capacity of 21.5 J/(K·mol of atoms). The lowest gap in the spectrum runs from 370 to 390 cm⁻¹.", "The remaining notes are on the crystal's structure and ground state.", "The magnetic order is undecided, since the lowest states are too close to rank with confidence.", "The gap depends on the order: in r²SCAN and on the same k-points, another state, with opposed spins and no net moment, has a gap that is 0.19 eV wider.", "A non-collinear magnetic order, of which none was calculated, is likely to be lower.", "In its magnetic order, a distortion shifts atoms by up to 0.02 Å, which is averaged out in the structure that is given.", "Without a U, the gap in r²SCAN of a compound with moments on an open d shell can be several times too narrow."]}, "run_times": {"this_property": ["Our DFT code, r²SCAN single point, 147 runs (spin-polarised): from 19 s (18 atoms, 128 k-points) to 2.2 min (36 atoms, 64 k-points) on 16 vCPUs, summing to 2.8 h.", "Our DFT code, PBEsol+U single point, 4 runs (18 atoms, spin-polarised): from 14 s to 15 s (both of those: 36 k-points) on 4 vCPUs (AMD EPYC), summing to 57 s.", "Our DFT code, PBEsol+U single point (18 atoms, 135 k-points, spin-polarised): 18 s on 16 vCPUs (AMD EPYC).", "Our DFT code, PBEsol+U search for the lowest filling of the orbitals, 2 runs (18 atoms, 2×2×2 k-mesh, spin-polarised, light settings): 14 to 16 s each on 4 vCPUs (AMD EPYC).", "Our DFT code, PBEsol+U relaxation (18 atoms, 36 k-points, spin-polarised, 5 steps): 10 s on 16 vCPUs (AMD EPYC).", "Our DFT code, PBEsol+U single point with band energies, 2 runs (18 atoms, 135 k-points, spin-polarised): 20 s (bands at 21 k-points) and 29 s (bands at 77 k-points) on 16 vCPUs (AMD EPYC).", "Our DFT code, PBEsol+U DFPT permittivity and Born charges with their ground state (18 atoms, 36 k-points, further k-points of its own for the field's response, spin-polarised): 41 s on 16 vCPUs (AMD EPYC).", "phonopy, phonon spectrum and thermal properties from given force constants (18 atoms): 5 s on 4 vCPUs (AMD EPYC).", "phonopy, phonon density of states from given force constants (18 atoms): 3 s on 4 vCPUs (AMD EPYC).", "phonopy, phonon dispersion from given force constants (18 atoms): 1 s on 4 vCPUs (AMD EPYC).", "Together these used 45 vCPU-hours."]}}